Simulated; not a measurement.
{"formula": "Mg2Cu3Si", "space_group": "R-3m", "property": "relaxed structure and formation energy", "method": {"name": "r²SCAN", "program": "dft", "known_error": "On alloys and other crystals with few anions or none in our tests, it missed measured formation enthalpies by 0.05 eV per atom and volumes by 1.5% on average. Its competing phases and elements may have used any of our builds. Put on one zero, their energies agreed within 0.13 meV per atom in nine of ten, but about one magnetic run in fifty ended in another state."}, "notes": ["A learned potential took the relaxation's first steps, and DFT finished it. No distortion of lower symmetry was looked for, except any that an order of spins or orbitals brings, so the crystal may be unstable against one.", "The hull is built from a list of measured and predicted phases of these elements, in the same method. Most of those were relaxed by a learned potential and then loosely by DFT, which in a few left the potential's cell as it was.", "In our tests the cohesive energies of 22 transition metals missed by 0.4 eV per atom on average, and a compound carries its elements' errors in proportion.", "The states at the Fermi level are averaged over about 0.1 eV.", "The formation energy is relative to hcp Mg, fcc Cu and diamond Si."], "values": {"formation_energy_eV_per_atom": -0.222, "energy_above_hull_meV_per_atom": 19, "cohesive_energy_eV_per_atom": 3.52, "band_gap_eV": 0.0, "states_at_fermi_level_per_eV_per_atom": 0.24, "unenhanced_sommerfeld_coefficient_mJ_per_K2_per_mol_of_atoms": 0.56, "density_g_per_cm3": 5.3, "volume_Å3_per_atom": 13.96, "magnetic_order": "none", "dimensions_of_bonding": 3, "is_polar": false, "nearest_neighbours_Å": {"Cu–Si": 2.42, "Mg–Cu": 2.82}, "neighbours": {"Mg": "9 Cu (3 at 2.82 and 6 at 2.89 Å), 3 Si at 2.92 Å and 4 Mg (1 at 2.94 and 3 at 3.03 Å)", "Cu": "2 Si at 2.42 Å, 4 Cu at 2.49 Å and 6 Mg (2 at 2.82 and 4 at 2.89 Å)", "Si": "6 Cu at 2.42 Å and 6 Mg at 2.92 Å [icosahedron]"}, "lowest_mixture_of_other_formulas": [{"formula": "Mg6Cu16Si7", "space_group": "Fm-3m", "share_of_atoms": 0.453, "formation_energy_eV_per_atom": -0.187, "structure_is_from": "the Materials Project"}, {"formula": "MgCu2", "space_group": "Fd-3m", "share_of_atoms": 0.375, "formation_energy_eV_per_atom": -0.126, "structure_is_from": "the Materials Project"}, {"formula": "Mg2Si", "space_group": "Fm-3m", "share_of_atoms": 0.172, "formation_energy_eV_per_atom": -0.204, "structure_is_from": "the Materials Project"}], "energy_above_that_mixture_meV_per_atom": -55}, "structure": {"cell": {"a": 4.98, "c": 11.7}, "sites": [["Mg", "6c", 0, 0, 0.3744], ["Cu", "9d", 0.5, 0, 0.5], ["Si", "3a", 0, 0, 0]], "relaxed_in": "r²SCAN", "before_relaxation": {"source": "a calculated one from the Alexandria database", "space_group": "R-3m", "cell": {"a": 5.069, "c": 11.657}, "sites": [["Mg", "6c", 0, 0, 0.3746], ["Cu", "9d", 0.5, 0, 0.5], ["Si", "3a", 0, 0, 0]]}}, "notes_on_the_results": {"notes": ["The crystal lies 19 meV per atom above another structure of this formula, one from the Materials Project in space group P6_3/mmc. That structure has a formation energy of −0.241 eV per atom and 14.0 Å³ per atom, and is listed with 12 atoms in its primitive cell. On its own mesh of k-points, that structure's gap is zero in r²SCAN. The Materials Project or the COD lists a sample in that space group.", "No lower state came from starting with parallel spins."]}, "run_times": {"relaxation_and_ground_state": ["The learned potential PET-MAD, first guess at the structure, which DFT may not use (6 atoms): 10 s on 4 vCPUs (Intel Xeon).", "r²SCAN single point, 5 runs (6 atoms): from 6 s (432 k-points, light settings) to 17 s (10×10×10 k-mesh) on 4 vCPUs (Intel Xeon), summing to 48 s.", "r²SCAN relaxation (6 atoms, 8×8×8 k-mesh, 5 steps): 12 s on 4 vCPUs (Intel Xeon).", "r²SCAN single point with band energies (6 atoms, 8×8×8 k-mesh, bands at 278 k-points): 12 s on 4 vCPUs (Intel Xeon).", "Together these used 5.5 vCPU-minutes."]}}